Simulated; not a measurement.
{"formula": "RbCeAuSe3", "space_group": "Cmcm", "property": "band gap", "method": {"name": "HSE06, without phonons or spin–orbit coupling, but for the values that name the coupling", "program": "dft", "known_error": "In our three tests on gaps that end in an empty f level, HSE06 without spin–orbit coupling lay 0 to 1.1 eV above the measured optical gap."}, "notes": ["The change that spin–orbit coupling makes to the gap is from HSE06 made self-consistent with it.", "Coordinates of k are in the reciprocal axes of the conventional cell.", "The remaining notes are on the crystal's structure and ground state.", "r²SCAN leaves the 4f electron of trivalent Ce at the Fermi level, which can make an insulator a metal. A partly filled 4f shell has several states in r²SCAN, and a calculation can end in one that is up to 0.1 eV per atom above the lowest."], "caution": "The crystal's structure or ground state is in some doubt; see the notes after the results.", "values": {"band_gap_eV": 1.38, "gap_type": "indirect", "valence_top_at": "Γ", "conduction_bottom_at": "zone-boundary point k = (0.5, 0.5, 0)", "least_direct_gap_eV": 1.58, "least_direct_gap_at": "Γ", "band_gap_with_spin_orbit_eV": 1.24, "least_direct_gap_with_spin_orbit_eV": 1.41}, "structure": {"cell": {"a": 4.218, "b": 14.894, "c": 10.778}, "sites": [["Rb", "4c", 0, 0.252, 0.25], ["Ce", "4a", 0, 0, 0], ["Au", "4c", 0, 0.5426, 0.25], ["Se", "4c", 0, 0.9329, 0.25], ["Se", "8f", 0, 0.3714, 0.5446]], "relaxed_in": "r²SCAN+rVV10", "starting_structure": "a calculated one, made by putting other elements into a structure from the Materials Project or the Crystallography Open Database and relaxing it with the learned potential PET-OMat"}, "ground_state": {"method": "r²SCAN+rVV10", "program": "dft", "energy_above_hull_meV_per_atom": 0, "band_gap_eV": 0.71, "band_gap_with_spin_orbit_eV": 0.58, "magnetic_order": "none"}, "notes_on_the_results": {"notes": ["The remaining notes are on the crystal's structure and ground state.", "Its Ce comes out tetravalent, with no moment, which is doubtful in a compound without N, O, F or Cl: in our tests Ce was trivalent in all 30 such compounds that had a gap and a measured structure, though most of their formulas ask for that. So the real crystal, if it exists, may have moments on Ce, and then a narrower gap or none, whatever the method's usual error."]}, "run_times": {"this_property": ["HSE06 single point with band energies, 2 runs (12 atoms): 29 s (12 k-points, bands at 1 k-point) and 8.4 min (81 k-points, bands at 5 k-points) on 16 vCPUs.", "HSE06+SOC single point with band energies (12 atoms, 12 k-points, bands at 1 k-point): 4.3 min on 32 vCPUs (Intel Xeon).", "Together these used 4.7 vCPU-hours."]}}